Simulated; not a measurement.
{"formula": "Ba3YPd2O9", "space_group": "P-3m1", "property": "magnetic ground state among collinear orders", "method": {"name": "r²SCAN", "program": "dft", "known_error": "On oxides and halides that come out as metals without a U in our tests, it told rightly whether a magnet has a net moment or is an antiferromagnet in 25 of 44, and gave moments to 32 of 38 that have no magnetic order. Its competing phases and elements may have used any of our builds. Put on one zero, their energies agreed within 0.13 meV per atom in nine of ten, but about one magnetic run in fifty ended in another state."}, "notes": ["The moments are spins alone, and a site's is that within a sphere whose radius is about 0.4 of its atom's shortest bond.", "A label such as O1 counts that element's sites, in the structure's order.", "Without a U, r²SCAN can turn an insulating oxide or halide with moments into a metal.", "r²SCAN can give a metal moments that are too large, or that the real one lacks, and can choose the wrong order."], "caution": "Some of these results are doubtful; see the notes after them.", "structure": {"cell": {"a": 5.819, "c": 7.188}, "sites": [["Ba", "1a", 0, 0, 0], ["Ba", "2d", "1/3", "2/3", 0.3178], ["Y", "1b", 0, 0, 0.5], ["Pd", "2d", "1/3", "2/3", 0.8367], ["O", "3e", 0.5, 0, 0], ["O", "6i", 0.1758, 0.8242, 0.6797]], "relaxed_in": "r²SCAN", "starting_structure": "a calculated one from the Alexandria database"}, "values": {"magnetic_order": "ferromagnetic", "kind_of_order_is_decided_in_this_method": false, "net_moment_μB_per_formula_unit": 1.0, "magnetisation_T": 0.055, "site_moments_μB": {"Pd": 0.16, "O1": 0.12, "O2": 0.04}, "spin_polarisation_at_fermi_level_percent": -94, "whole_band_gap_of_the_insulating_spin_eV": 0.93, "list_of_orders": [{"order": "parallel spins", "energy_meV_per_magnetic_atom": 0}, {"order": "no moments", "energy_meV_per_magnetic_atom": 18.5}]}, "ground_state": {"method": "r²SCAN", "program": "dft", "energy_above_hull_meV_per_atom": 58}, "notes_on_the_results": {"notes": ["A rougher run with slight opposed spins ended close enough in energy to parallel spins that those may not be the lowest, so the kind of order isn't decided.", "By their coarse meshes of k-points, the list's energies can be several meV off.", "The polarisation is averaged over about 0.1 eV, and is negative since it favours the minority spin.", "Another structure of this formula, one built by analogy with a form of Ba₃YIr₂O₉, in space group P6_3/mmc, lies 57 meV per atom below the crystal.", "The pairs that O bridges at over 140° are Pd–O–Pd at 4.10 Å (180°).", "This is the lowest state found from 13 collinear starts. The list's distances and energies, per Pd, are from rougher runs with fewer k-points, on the structure relaxed from parallel spins. With the full k-points, and relaxed only where that promised a gain, the best other state lies 17.6 meV per Pd higher. One rougher run, whose opposed spins are slight within the atomic spheres, ended 6.0 meV per Pd above parallel spins, and isn't counted among the other states. So parallel spins may lead by less or not at all.", "The Pd ions lie on a symmetry axis and, by a rough count from the net moment, may have their d level partly filled. Uniform strains that split it led to no clearly lower state, but no run started from a Jahn–Teller distortion that alternates from ion to ion. So r²SCAN could have missed a gap that needs such a distortion, or an order of the orbitals or charges.", "The ground state's Fermi level lies about 0.2 eV below a gap of about 0.6 eV, with 1 hole between them for every 15 atoms. It is a half-metal, with its gap in the majority spin. The polarisation's average reaches an edge of that gap, so the polarisation isn't a half-metal's 100% in the other spin, and the crystal may only be near one."]}}